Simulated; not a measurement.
{"formula": "Ag2Au9Ge", "space_group": "P4/mmm", "property": "Mössbauer parameters", "of": {"nucleus": "197Au"}, "method": {"name": "r²SCAN", "program": "dft", "known_error": "Those of linear gold(I) were 11 to 38% too small, and those of square-planar gold(III) up to 1.9 mm/s off, most of all where the measured one is near zero."}, "notes": ["Spin–orbit coupling is left out, which can move the gradients at and beside Au. In our tests it moved some heavy elements' by next to nothing, and Bi's in Bi₂Se₃ by over half."], "caution": "Some of these results are doubtful; see the notes after them.", "structure": {"cell": {"a": 4.108, "c": 12.491}, "sites": [["Ag", "2g", 0, 0, 0.3344], ["Au", "1c", 0.5, 0.5, 0], ["Au", "2e", 0, 0.5, 0.5], ["Au", "2h", 0.5, 0.5, 0.3347], ["Au", "4i", 0, 0.5, 0.1682], ["Ge", "1a", 0, 0, 0]], "relaxed_in": "r²SCAN", "starting_structure": "a calculated one from the Alexandria database"}, "values": {"sites": {"Au1": {"isomer_shift_mm_per_s": null, "quadrupole_splitting_mm_per_s": -1.06, "Vzz_1e21_V_per_m2": -9.95, "asymmetry": 0, "Vzz_axis": "along c"}, "Au2": {"isomer_shift_mm_per_s": null, "quadrupole_splitting_mm_per_s": -0.52, "Vzz_1e21_V_per_m2": -4.93, "asymmetry": 0.08, "Vzz_axis": "at right angles to c"}, "Au3": {"isomer_shift_mm_per_s": null, "quadrupole_splitting_mm_per_s": -0.34, "Vzz_1e21_V_per_m2": -3.23, "asymmetry": 0, "Vzz_axis": "along c"}, "Au4": {"isomer_shift_mm_per_s": null, "quadrupole_splitting_mm_per_s": -0.7, "Vzz_1e21_V_per_m2": -6.61, "asymmetry": 0.08, "Vzz_axis": "at right angles to c"}}}, "ground_state": {"method": "r²SCAN", "program": "dft", "energy_above_hull_meV_per_atom": 60, "magnetic_order": "none"}, "notes_on_the_results": {"notes": ["The parameters are for atoms at rest. Velocities are for the γ ray of 77.3 keV. The splitting has the sign of eQVzz, for the ground level's tabulated quadrupole moment Q of +547 mb (Stone, IAEA, INDC(NDS)-0833, 2021). A site's number counts its element's sites in the structure's order.", "At Au1 the isomer shift comes out as −0.15 mm/s.", "At Au1, a coarser mesh of k-points changes the quadrupole splitting by 0.08 mm/s.", "At Au2 the isomer shift comes out as −0.19 mm/s.", "At Au3 the isomer shift comes out as −0.20 mm/s.", "At Au4 the isomer shift comes out as −0.02 mm/s.", "By Löwdin's projections in the DFT code, Au1's d orbitals hold 9.71 electrons, and dxy + dx²−y² − (dxz + dyz)/2 − dz² is −0.04, with z along the axis of Vzz; Au2's d orbitals hold 9.78 electrons, and dxy + dx²−y² − (dxz + dyz)/2 − dz² is +0.01, with z along the axis of Vzz; Au4's d orbitals hold 9.75 electrons, and dxy + dx²−y² − (dxz + dyz)/2 − dz² is −0.01, with z along the axis of Vzz. These counts move charge from anions to cations, so they compare only between sites with like neighbours, and to about 0.03 electron. A positive imbalance makes Vzz more positive, but uneven p orbitals, which aren't counted, often outweigh it.", "The isomer shift is against a source in Pt, from the density at the nucleus by a straight line that is fitted to the measured shifts of 12 sites. It misses those by nearly a fifth of their range, so the shift isn't given as a value."]}, "run_times": {"this_property": ["r²SCAN single point with electric field gradients (12 atoms, 968 k-points): 71 s on 4 vCPUs (Intel Xeon).", "r²SCAN single point with electric field gradients on a coarser k-mesh as a check (12 atoms, 432 k-points): 46 s on 4 vCPUs (Intel Xeon).", "r²SCAN single point (12 atoms, 432 k-points): 37 s on 4 vCPUs (Intel Xeon).", "Together these used 10 vCPU-minutes."]}}